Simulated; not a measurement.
{"formula": "BaPbTeO6", "space_group": "P312", "property": "effective masses", "method": {"name": "r²SCAN without spin–orbit coupling or phonons, as the bare bands' conductivity masses, averaged over each edge's carriers at 300 K", "program": "The DFT code and BoltzTraP2 26.3.1", "known_error": "We have no test on bands as narrow as its holes', whose masses depend strongly on the functional, and whose real carriers often hop as small polarons, while in our tests the electrons' masses of 12 semiconductors were 8% off HSE06's."}, "notes": ["A carrier's mass is the harmonic mean over directions.", "The distance to the next band is the least at one k-point, among the states within 0.1 eV of the edge.", "Coordinates of k are in the reciprocal axes of the conventional cell.", "The remaining notes are on the crystal's structure and ground state.", "The gap in r²SCAN is typically 20 to 30% too narrow, by our tests."], "structure": {"cell": {"a": 5.497, "c": 5.728}, "sites": [["Ba", "1a", 0, 0, 0], ["Pb", "1d", "1/3", "2/3", 0.5], ["Te", "1f", "2/3", "1/3", 0.5], ["O", "6l", 0.3952, 0.0318, 0.6971]], "relaxed_in": "r²SCAN", "starting_structure": "a calculated one, made by putting other elements into a structure from the Materials Project or the Crystallography Open Database and relaxing it with the learned potential PET-OMat"}, "values": {"electron_mass_mₑ": 0.5, "electron_masses_by_direction_mₑ": {"in the ab plane": 0.44, "along c": 0.74}, "electron_density_of_states_mass_mₑ": 0.5, "effective_density_of_conduction_states_at_300_K_per_cm3": 8.9e+18, "conduction_bottom_at": "Γ", "distance_to_the_next_conduction_band_eV": 2.65, "hole_mass_mₑ": 7.4, "hole_masses_by_direction_mₑ": {"in the ab plane": 7.8, "along c": 6.7}, "hole_density_of_states_mass_mₑ": 15, "effective_density_of_valence_states_at_300_K_per_cm3": 1.5e+21, "valence_top_at": "near k = (0.66, −0.32, 0.24)", "distance_to_the_next_valence_band_eV": 0.0}, "ground_state": {"method": "r²SCAN", "program": "dft", "energy_above_hull_meV_per_atom": 0, "magnetic_order": "none"}, "run_times": {"this_property": ["r²SCAN single point with band energies, 3 runs (9 atoms, 81 k-points): from 9 s (bands at 1 k-point) to 25 s (bands at 55 k-points) on 4 vCPUs (Intel Xeon), summing to 53 s.", "r²SCAN single point with band energies, 3 runs (9 atoms, 81 k-points): from 20 s to 26 s (both of those: bands at 320 k-points) on 16 vCPUs (Intel Xeon), summing to 67 s.", "BoltzTraP2, band interpolation and Boltzmann transport (9 atoms, 4 bands, 352 irreducible k-points): 8 s on 4 vCPUs (AMD EPYC).", "Together these used 22 vCPU-minutes."]}}